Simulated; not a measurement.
{"formula": "UICl2", "space_group": "Cmcm", "property": "orbital make-up of the electronic states", "method": {"name": "r²SCAN+rVV10, with Löwdin's projections of the states", "program": "our DFT code", "known_error": "In our tests on 61 crystals, our DFT code and VASP agreed within 0.05 eV on a centre and 1 point on a share nine times in ten, but another choice of orbitals often changes a share by 10 to 60% of itself, and typically moves a centre by 0.1 eV, or by 0.3 for an early metal's d and 0.7 for a metal's p."}, "notes": ["Our DFT code projects the states on free atoms' orbitals, made orthogonal by Löwdin's method, and our own script averages over energy, so counts and shares are approximate.", "A shell's centre is the mean energy of the middle 80% of its filled states, over all its element's atoms, and its marks are the means around their 10% and 90% points. Its count includes its share of the bonds, so a formally empty shell has one too.", "Energies are from the valence-band top, and states are counted down to −12 eV, or −17 for U 6d, I 5p and Cl 3p. A shell may have gaps between its marks, so its centre is a mean and needn't be a level. Weight in a distant band can pull a mark far out, and the centre too.", "In reality the 5f states of U are much changed by spin–orbit coupling and by correlation, which are left out, so their figures are only a rough guide.", "The shares of the highest filled and the lowest empty state are means over any states that are degenerate with them. Those within 0.3 eV can differ, since a flatter band nearby can outweigh that state.", "The rest of the states lies in shells that aren't named, such as most elements' outer s, or in no orbital, as between the atoms. Most metals' empty p shells aren't projected on, so their neighbours' counts and shares take in part of that weight.", "The d shell of U is wide enough to take in part of the neighbours' states, so its weight in the filled states can be too high.", "These states are calculated without spin–orbit coupling, which would split I 5p.", "The remaining notes are on the crystal's structure and ground state.", "A partly filled 5f shell has several states in r²SCAN, and a calculation can end in one that is up to 0.1 eV per atom above the lowest, with another gap and another ranking of the magnetic orders.", "The ground state's moments on uranium are the spins alone, without the orbital moments that spin–orbit coupling brings. The real moments on uranium, and their order, may be quite different, or they may vanish.", "r²SCAN puts the filled 5f levels of uranium too high and the empty ones too low, so the real gap may be much wider than r²SCAN's, as it was by 1.5 to 2 eV in our tests of three dioxides.", "With spin–orbit coupling a gap in r²SCAN+rVV10 is usually too narrow, so it needn't be nearer the real one than the gap without.", "r²SCAN+rVV10 can choose the wrong magnetic order, or give one to a crystal that really has none."], "caution": "The crystal's structure or ground state is in some doubt; see the notes after the results.", "structure": {"cell": {"a": 4.386, "b": 11.794, "c": 8.667}, "sites": [["U", "4c", 0, 0.258, 0.25], ["I", "4c", 0, 0.5523, 0.25], ["Cl", "8f", 0, 0.159, 0.5633]], "relaxed_in": "r²SCAN+rVV10", "starting_structure": "a calculated one from the Alexandria database"}, "values": {"filled_shells": {"U 6d": {"electrons_per_atom": 1.7, "centre_eV": null, "lower_mark_eV": null, "upper_mark_eV": -2.8}, "U 5f": {"electrons_per_atom": 3.2, "centre_eV": -0.28, "lower_mark_eV": -2.2, "upper_mark_eV": -0.1}, "I 5p": {"electrons_per_atom": 5.2, "centre_eV": -2.97, "lower_mark_eV": -4.9, "upper_mark_eV": -2.1}, "Cl 3p": {"electrons_per_atom": 5.3, "centre_eV": -4.9, "lower_mark_eV": -6.1, "upper_mark_eV": -3.4}}, "shares_within_0.3_eV_of_the_valence_band_top_percent": {"U 5f": 95, "Cl 3p": 2, "U 6d": 2, "I 5p": 1, "the rest": 1}, "shares_within_0.3_eV_of_the_conduction_band_bottom_percent": {"U 5f": 82, "U 6d": 13, "Cl 3p": 2, "I 5p": 1, "the rest": 3}, "shares_of_the_highest_filled_state_percent": {"U 5f": 82, "U 6d": 9, "Cl 3p": 4, "I 5p": 4, "the rest": 1}, "shares_of_the_lowest_empty_state_percent": {"U 6d": 48, "U 5f": 32, "Cl 3p": 6, "I 5p": 1, "the rest": 14}, "other_spins_edge_below_the_valence_band_top_eV": 1.82, "other_spins_edge_above_the_conduction_band_bottom_eV": 0.48, "top_and_bottom_have_opposite_spins": false}, "ground_state": {"method": "r²SCAN+rVV10", "program": "our DFT code", "energy_above_hull_meV_per_atom": 14, "magnetic_order": "ferromagnetic"}, "notes_on_the_results": {"notes": ["Part of U 6d lies far down, among the s bands, which pull its lower mark down to −15.7 eV, and can pull its centre too, which comes out at −6.16 eV, so neither is given as a value.", "The remaining notes are on the crystal's structure and ground state.", "The crystal's relaxation moved far from the starting structure.", "The crystal's strongest bonds, judged by their lengths, formed layers before its relaxation, and now form a three-dimensional network."]}, "run_times": {"this_property": ["Our DFT code, r²SCAN+rVV10 single point with density of states (8 atoms, 108 k-points, 1,372-point k-mesh for the density of states, spin-polarised): 60 s on 16 vCPUs (Intel Xeon)."]}}